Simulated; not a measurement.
{"formula": "Sc2Mg3Zn2", "space_group": "Cmmm", "property": "orbital make-up of the electronic states", "method": {"name": "r²SCAN, with Löwdin's projections of the states", "program": "our DFT code", "known_error": "In our tests on 61 crystals, our DFT code and VASP agreed within 0.05 eV on a centre and 1 point on a share nine times in ten, but another choice of orbitals often changes a share by 10 to 60% of itself, and typically moves a centre by 0.1 eV, or by 0.3 for an early metal's d and 0.7 for a metal's p."}, "notes": ["Our DFT code projects the states on free atoms' orbitals, made orthogonal by Löwdin's method, and our own script averages over energy, so counts and shares are approximate.", "A shell's centre is the mean energy of the middle 80% of its filled states, over all its element's atoms, and its marks are the means around their 10% and 90% points. Its count includes its share of the bonds, so a formally empty shell has one too.", "In our tests against measurement (in arXiv:1505.05245 and arXiv:2007.11150), r²SCAN put the d states of Zn and Cd 1.6 to 3.2 eV too high.", "Energies are from the Fermi level, and states are counted down to −17 eV. A shell may have gaps between its marks, so its centre is a mean and needn't be a level. Weight in a distant band can pull a mark far out, and the centre too.", "Densities of states are of both spins, and are converged to about 5%, except beside narrow peaks and in dips. Those at the Fermi level are averaged over about 0.1 eV, so beside a steep edge they take in its tail.", "The d shell of Sc is wide enough to take in part of the neighbours' states, so its weight in the filled states and at the Fermi level can be too high."], "caution": "Some of these results are doubtful; see the notes after them.", "structure": {"cell": {"a": 4.279, "b": 20.43, "c": 3.298}, "sites": [["Sc", "4i", 0, 0.1691, 0], ["Mg", "2a", 0, 0, 0], ["Mg", "4j", 0, 0.4197, 0.5], ["Zn", "4j", 0, 0.2842, 0.5]], "relaxed_in": "r²SCAN", "starting_structure": "a calculated one from the Alexandria database"}, "values": {"filled_shells": {"Sc 3d": {"electrons_per_atom": 2.2, "centre_eV": -1.3, "lower_mark_eV": -4.3, "upper_mark_eV": -0.2}, "Zn 3d": {"electrons_per_atom": 9.9, "centre_eV": -7.29, "lower_mark_eV": -7.7, "upper_mark_eV": -7.0}}, "states_at_the_fermi_level_per_eV_per_atom": 0.61, "mean_states_per_eV_per_atom_in_ranges_from_the_fermi_level": {"−1.5 to 0 eV": 0.59, "−0.3 to 0 eV": 0.73, "0 to 0.3 eV": 0.55, "0 to 1.5 eV": 0.67}, "shares_at_the_fermi_level_percent": {"Sc 3d": 55, "Zn 3d": 1, "the rest": 44}, "states_at_the_fermi_level_per_eV_per_atom_of_its_element": {"Sc 3d": 1.18, "Zn 3d": 0.014}}, "ground_state": {"method": "r²SCAN", "program": "our DFT code", "energy_above_hull_meV_per_atom": 39, "magnetic_order": "antiferromagnetic", "kind_of_order_is_decided_in_this_method": false}, "notes_on_the_results": {"notes": ["Within 1.5 eV of the Fermi level the density of states, per eV and atom and averaged over about 0.1 eV, is highest (1.02) at the upper end of that range. Within 1.5 eV of the Fermi level it is lowest (0.43) at the lower end of that range.", "The rest of the states lies in shells that aren't named, such as most elements' outer s, or in no orbital, as between the atoms. At the Fermi level it is so large that the named shells are a poor description. Most metals' empty p shells aren't projected on, so their neighbours' counts and shares take in part of that weight.", "The remaining notes are on the crystal's structure and ground state.", "The magnetic order is undecided, since the lowest states are too close to rank with confidence. DFT often gives a metal weak moments that the real one lacks, so this one's may not be real."]}, "run_times": {"this_property": ["Our DFT code, r²SCAN single point with density of states (14 atoms, 264 k-points, 1,200-point k-mesh for the density of states, spin-polarised): 60 s on 16 vCPUs (AMD EPYC)."]}}